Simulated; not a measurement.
{"title": "Condensation, on amorphous SiO₂ with 4.1 OH per nm²: first SiCl₄ binds at O–H and loses Cl as HCl; then H₂O replaces the grafted group's Cl with OH, releasing HCl (three times); and in this step the grafted group loses OH as H₂O to another O–H", "sort": "condensation", "process": "Steps of this sort occur in a film's cross-linking during atomic layer deposition. These molecules and this surface are one of many combinations that were calculated for comparison, and need not be a working process.", "equation": "O–H* + O–Si(OH)₃* → (O)₂Si(OH)₂* + H₂O", "notation": "A star marks what is bound to the surface. The atoms before a grafted atom count the surface's hydrogens that its ligands have taken, and it may be bonded to more.", "surface": "amorphous SiO₂ with 4.1 OH per nm², carrying the product of O–H* + SiCl₄ → O–SiCl₃* + HCl, and then of O–SiCl₃* + H₂O → O–SiCl₂(OH)* + HCl, and then of O–SiCl₂(OH)* + H₂O → O–SiCl(OH)₂* + HCl, and then of O–SiCl(OH)₂* + H₂O → O–Si(OH)₃* + HCl. Its Si atom is bonded to one O of the face's own", "molecules": ["SiCl₄, silicon tetrachloride", "H₂O, water"], "series": [{"series": "on several surfaces: first SiCl₄ binds at X–H and loses Cl as HCl; then H₂O replaces the grafted group's Cl with OH, releasing HCl (three times); and in this step the grafted group loses OH as H₂O to another X–H", "what_changes": "the surface", "here": "amorphous SiO₂ with 4.1 OH per nm²"}, {"series": "on amorphous SiO₂ with 4.1 OH per nm²: first MCl₄ binds at O–H and loses Cl as HCl; then H₂O replaces the grafted group's Cl with OH, releasing HCl (three times); and in this step the grafted group loses OH as H₂O to another O–H", "what_changes": "the central atom M", "here": "Si"}], "method": {"slab": "The slab was cut from a glass that the learned potential PET-MAD-S 1.6 quenched from the melt, and that r²SCAN+rVV10 relaxed to zero stress. Its lower part is held, and the cut bonds there are capped with H or OH. That potential chose which silanols to condense, and annealed the top, and r²SCAN+rVV10 then chose among several forms. This is one patch of 1.5 nm² of one glass, whose sites differ from each other and from other patches'. It has strained small rings, and hollows about 5 Å deep. The first exchange was kept to silanols with another Si's within 3.2 Å, so that a second is in reach. For this record DFT relaxed all but the 34 held atoms of the slab's 107 (Si₃₀H₁₄O₆₃), in a periodic cell of 12.05 by 12.04 Å at 91° (1.45 nm²) that is 25 Å high. Any DFT that went into making the slab beforehand, as for its lattice constants, was done in our DFT code, another plane-wave PAW code.", "dft": "Plane-wave PAW DFT in VASP 6.6.1, with a cutoff of 500 eV, the Γ point alone, Gaussian smearing of 0.01 eV and a dipole correction. Each gas is one molecule in a box, at the same cutoff. The PAW datasets are VASP's H_GW, O_GW_new and Si, whose projectors are applied in real space on slabs. Structures were converged on r²SCAN+rVV10's own forces, to 0.03 eV/Å unless a doubt says otherwise, by our optimiser, in which a learned potential only chooses the next point. Each energy is then a single point from a fresh start, with its total moment held at a whole number. Where a closed shell on a slab had orbitals that polarise easily, or a narrow gap, a start with opposed moments was tried too, and a triplet if that won, if the gap was narrow or, in r²SCAN+rVV10, if one atom had filled and empty levels close together. A molecule with a small gap was tried at other total moments. Other methods began from r²SCAN+rVV10's moments, and on a slab kept an open shell's total. The lowest state is given, and that search can miss a lower one. The values in HSE06-D3(BJ), rev-vdW-DF2 and RPBE are such single points on r²SCAN+rVV10's structures, and not those methods' own minima or saddles. RPBE has no dispersion term, so can put a state that dispersion binds, as it does a large adsorbed molecule, far too high. Short launches in RPBE start each run, seed its spins, and print the charges of r²SCAN+rVV10's orbitals, which they then hold still. Their energies and forces, of which VASP can warn, aren't used.", "search": "Paths were searched with the potential PET-MAD (PET-MAD-S 1.6, learned from r²SCAN without spin), with D3(BJ) added. From 18 choices of reacting atoms it relaxed 277 poses with the bonds half made, tried to climb from 33 of them to saddles, and drove the bonds from 20 other starts, and found 48 paths, repeats included. The choices were of these sorts: at an OH bonded to one Si, with that group's own hydrogen; at an OH bonded to one Si, whose proton is passed on by an OH bonded to one Si. A second learned potential made 192 further searches for saddles. 7 of the lowest paths were then tried in DFT. The record gives one that runs downhill from the gas if there is one, and otherwise the lowest, preferring those without side reactions. Each saddle has a negative curvature in DFT, and was followed down on both sides. A lower path, or another reaction altogether, may exist.", "clusters": "A value “on a cluster” is the slab's in HSE06-D3(BJ), plus the named method's less HSE06-D3(BJ)'s on H12O6Si3, which is cut from each structure around the reacting atoms, with H on its 7 cut bonds. A gas is its own cluster. Those runs are PySCF's, all-electron and scalar-relativistic (X2C), with density fitting and no counterpoise correction. The functionals are in x2c-TZVPPall with added diffuse functions, and the VV10 and rVV10 terms are evaluated on densities that were converged without them. CCSD(T) is on restricted Hartree–Fock orbitals in x2c-TZVPPall, with a frozen core, and without the empty natural orbitals that MP2 and HSE06 hardly fill. MP2 adds those orbitals and the step to x2c-QZVPPall with diffuse functions, without extrapolating. Whatever the cluster leaves out, such as most of a molecule's binding by dispersion, stays the hybrid's. As a test of the cut, the change from r²SCAN+rVV10 to HSE06-D3(BJ) in the barrier differs by 0.02 eV between cluster and slab, or 2% of that value. In six other cases, ωB97M-V's values on a cluster lay a mean 0.07 eV (6%) from its values on the whole slab in our DFT code, mostly binding more, and 0.19 eV (25%) for one adsorption.", "zero_point_terms": "They are harmonic, from the vibrations of 14 atoms at and around the reacting bonds, with all the others held. Each is for r²SCAN+rVV10's own states, and needn't suit a method whose value is between others. DFT's are from central differences of 0.03 Å, which soften the turning of an X–H, so that a free H₂'s or HF's reads up to about 200i cm⁻¹. "}, "known_errors": ["This sort of step hasn't been checked against measurements. Where 17 of our saddles' energies from the gas were set against experiments, mostly for small molecules on silicon and metals, r²SCAN+rVV10 was off by 0.38 eV on average (70% of their mean size), and too low in 16. On the same structures the error was 0.30 eV (55%) in rev-vdW-DF2, 0.28 eV (51%) in RPBE. These checks, and any counts of repeated searches, are from calculations in our DFT code, another code. On our DFT code's structures for 81 cases, VASP's barriers and energies differed from that code's by a mean 0.016 eV in r²SCAN+rVV10 (1.4% of their mean size), by 0.009 eV or less in HSE06-D3(BJ) and RPBE (under 1%), and by 0.031 eV in rev-vdW-DF2 (3%). In the 38 quickest of 64 cases that were repeated whole, r²SCAN+rVV10's values differed by a median 0.013 eV (1%). But three of those searches ended with another path or site, and had values up to fourfold, or 1.5 eV, apart.", "In 97 random steps of this kind, searched with one potential, a second search with twice the tries found a path more than 0.1 eV lower, or one with no barrier, in 16, where barriers averaged 0.9 eV. Three slower ones hadn't ended, and neither search can find a mechanism that wasn't among its routes.", "In our DFT code, a finer k-mesh moved barriers and reaction energies by under 0.01 eV on average (under 1%), and by 0.17 eV at most.", "Energies are electronic ones, extrapolated to no smearing, with no zero-point, thermal or entropy terms and no spin–orbit coupling. They hold for this slab and coverage, and the slab's size wasn't varied for this case."], "reacting_bonds": {"site_and_mechanism": "at an OH bonded to one Si, whose proton is passed on by an OH bonded to one Si", "bonds_to_form": ["H98–O106", "Si100–O95", "H96–O97"], "bonds_to_break": ["O97–H98", "Si100–O106", "O95–H96"]}, "outcome": "Three saddles were found on the path.", "values": [{"quantity": "barrier", "definition": "The energy of saddle 1 less that of the surface before the step. It's the path's largest rise from a minimum to a later saddle. The path itself starts 0.10 eV above the latter, and no barrier between those two was calculated. In CCSD(T) on a cluster, HSE06-D3(BJ), RPBE and ωB97M-V on a cluster, another of the path's saddles or minima gives a larger value, which is the one given.", "eV": {"r²SCAN+rVV10": 1.05, "CCSD(T) on a cluster": 1.21, "HSE06-D3(BJ)": 1.12, "rev-vdW-DF2": 1.0, "RPBE": 1.29, "ωB97M-V on a cluster": 1.17}, "agreement": "The slab's 3 methods with dispersion span 0.12 eV, or 11% of r²SCAN+rVV10's value.", "zero_point_term_to_add_eV": {"r²SCAN+rVV10": 0.02}}, {"quantity": "reverse barrier", "definition": "The energy of saddle 1 less that of the path's end. It's the largest such rise on the way back from the path's end. In CCSD(T) on a cluster, HSE06-D3(BJ), RPBE and ωB97M-V on a cluster, another of the path's saddles or minima gives a larger value, which is the one given.", "eV": {"r²SCAN+rVV10": 0.78, "CCSD(T) on a cluster": 0.99, "HSE06-D3(BJ)": 0.86, "rev-vdW-DF2": 0.74, "RPBE": 1.08, "ωB97M-V on a cluster": 0.94}, "agreement": "The slab's 3 methods with dispersion span 0.12 eV, or 15% of r²SCAN+rVV10's value.", "zero_point_term_to_add_eV": {"r²SCAN+rVV10": 0.03}}, {"quantity": "reaction energy", "definition": "The energy of the products apart less that of the surface before the step. It's negative where the step releases energy. The surface after was relaxed from this path's end, and may not be in its lowest form.", "eV": {"r²SCAN+rVV10": 0.82, "CCSD(T) on a cluster": 0.69, "HSE06-D3(BJ)": 0.75, "rev-vdW-DF2": 0.76, "RPBE": 0.47, "ωB97M-V on a cluster": 0.72}, "agreement": "The slab's 3 methods with dispersion agree on the sign, and span 0.07 eV, or 9% of r²SCAN+rVV10's value. RPBE, without dispersion, has the same sign as r²SCAN+rVV10.", "zero_point_term_to_add_eV": {"r²SCAN+rVV10": -0.12}}, {"quantity": "reaction energy to the lowest product found", "definition": "The same equation's energy, to the lowest product of a separate search over sites and conformers, which a learned potential proposed and DFT relaxed. No path to that product was calculated. This case's series take this value. Its route or site, before it relaxed: at an OH bonded to one Si, whose proton is passed on by an OH bonded to one Si. In it O93 is bonded to H96 and Si72; O95 is bonded to Si72 and Si100; H96 is bonded to O93; Si100 is bonded to O106, O99, O101 and O95.", "eV": {"r²SCAN+rVV10": 0.6, "HSE06-D3(BJ)": 0.55, "rev-vdW-DF2": 0.56, "RPBE": 0.32}, "agreement": "The slab's 3 methods with dispersion agree on the sign, and span 0.05 eV, or 8% of r²SCAN+rVV10's value. RPBE, without dispersion, has the same sign as r²SCAN+rVV10."}, {"quantity": "reaction energy before anything leaves", "definition": "The energy of the path's end less that of the surface before the step.", "eV": {"r²SCAN+rVV10": 0.27, "CCSD(T) on a cluster": 0.22, "HSE06-D3(BJ)": 0.26, "rev-vdW-DF2": 0.26, "RPBE": 0.21, "ωB97M-V on a cluster": 0.23}, "agreement": "The slab's 3 methods with dispersion agree on the sign, and span 0.01 eV, or 4% of r²SCAN+rVV10's value. RPBE, without dispersion, has the same sign as r²SCAN+rVV10.", "zero_point_term_to_add_eV": {"r²SCAN+rVV10": -0.01}}, {"quantity": "desorption energy of what leaves", "definition": "The energy of the products apart less that of the path's end. It includes the surface's relaxation afterwards, and no barrier to it was searched for.", "eV": {"r²SCAN+rVV10": 0.54, "CCSD(T) on a cluster": 0.46, "HSE06-D3(BJ)": 0.49, "rev-vdW-DF2": 0.49, "RPBE": 0.26, "ωB97M-V on a cluster": 0.49}, "agreement": "The slab's 3 methods with dispersion agree on the sign, and span 0.05 eV, or 9% of r²SCAN+rVV10's value. RPBE, without dispersion, has the same sign as r²SCAN+rVV10.", "zero_point_term_to_add_eV": {"r²SCAN+rVV10": -0.11}}], "rate_constants": {"about": "log₁₀ of rates in s⁻¹ over one saddle at one site, by harmonic transition-state theory. Each takes its method's energies, and r²SCAN+rVV10's quantum vibrations of the atoms that the zero-point terms cover, with those under 50 cm⁻¹ raised to that. The spread is that of the methods with dispersion. It isn't the whole error, since tunnelling, other paths, anharmonic motion and the other atoms' entropy are left out. None is given where a barrier is too low for the theory, or from a molecule that the method binds by under 3kT. They haven't been checked against measurements, and aren't rates of growth or etching.", "tables": [{"of": "From the surface before the step over saddle 1. In CCSD(T) on a cluster, HSE06-D3(BJ), RPBE and ωB97M-V on a cluster another saddle or minimum gives a larger rise, so there the step is probably slower.", "rates": [{"celsius": 100, "log10_per_second": {"r²SCAN+rVV10": -2.5, "CCSD(T) on a cluster": -3.4, "HSE06-D3(BJ)": -2.9, "rev-vdW-DF2": -1.8, "RPBE": -4.0, "ωB97M-V on a cluster": -2.6}, "spread_in_decades": 1.6}, {"celsius": 200, "log10_per_second": {"r²SCAN+rVV10": 0.5, "CCSD(T) on a cluster": -0.2, "HSE06-D3(BJ)": 0.2, "rev-vdW-DF2": 1.1, "RPBE": -0.7, "ωB97M-V on a cluster": 0.4}, "spread_in_decades": 1.3}, {"celsius": 300, "log10_per_second": {"r²SCAN+rVV10": 2.4, "CCSD(T) on a cluster": 1.9, "HSE06-D3(BJ)": 2.2, "rev-vdW-DF2": 2.9, "RPBE": 1.4, "ωB97M-V on a cluster": 2.4}, "spread_in_decades": 1.0}, {"celsius": 400, "log10_per_second": {"r²SCAN+rVV10": 3.8, "CCSD(T) on a cluster": 3.3, "HSE06-D3(BJ)": 3.6, "rev-vdW-DF2": 4.2, "RPBE": 3.0, "ωB97M-V on a cluster": 3.8}, "spread_in_decades": 0.9}]}, {"of": "Backwards from the path's end over saddle 1. The molecule can desorb instead, so this doesn't rank gases by how readily they react. In CCSD(T) on a cluster, HSE06-D3(BJ), RPBE and ωB97M-V on a cluster another saddle or minimum gives a larger rise, so there the step is probably slower.", "rates": [{"celsius": 100, "log10_per_second": {"r²SCAN+rVV10": 0.4, "CCSD(T) on a cluster": -1.2, "HSE06-D3(BJ)": -0.2, "rev-vdW-DF2": 1.0, "RPBE": -2.0, "ωB97M-V on a cluster": -0.3}, "spread_in_decades": 2.2}, {"celsius": 200, "log10_per_second": {"r²SCAN+rVV10": 2.6, "CCSD(T) on a cluster": 1.3, "HSE06-D3(BJ)": 2.1, "rev-vdW-DF2": 3.0, "RPBE": 0.7, "ωB97M-V on a cluster": 2.1}, "spread_in_decades": 1.7}, {"celsius": 300, "log10_per_second": {"r²SCAN+rVV10": 4.0, "CCSD(T) on a cluster": 3.0, "HSE06-D3(BJ)": 3.6, "rev-vdW-DF2": 4.4, "RPBE": null, "ωB97M-V on a cluster": 3.6}, "spread_in_decades": 1.4}, {"celsius": 400, "log10_per_second": {"r²SCAN+rVV10": 5.0, "CCSD(T) on a cluster": 4.1, "HSE06-D3(BJ)": 4.6, "rev-vdW-DF2": 5.3, "RPBE": null, "ωB97M-V on a cluster": 4.6}, "spread_in_decades": 1.2}]}]}, "notes": ["HSE06-D3(BJ)'s exact exchange is on VASP's coarser grid (PRECFOCK = Fast). "], "states": {"about": "All of these are r²SCAN+rVV10's, unless a key names another method. An atom's number is its place in the cell, and a bonded neighbour is any atom within about 1.3 times the sum of the covalent radii, which at a saddle can be a mere contact. Energies count from the surface before the step, with any arriving gas far away. An imaginary wavenumber is from DFT's curvature along a direction that the optimiser's model gave, so its size is roughly a lower limit. Stiff vibrations are the harmonic ones above 1300 cm⁻¹, of the atoms around the reacting bonds alone. A slab's gap and edges are those of the whole thin slab at its k-points, surface states and underside included, so they aren't the material's own. Where a molecule has no bound empty level, its LUMO is a state of its box. The dipole is the whole cell's, and is positive where its positive end is on top. Bader's charges are from VASP's smooth valence density, in basins that critic2 found, and in tests lay up to 0.23 e from those of our DFT code (about 6% of Si's, and 10% of H's). ", "in_order": [{"state": "the surface before the step", "is": "a minimum", "energy_eV": 0.0, "lengths_Å": {"H98–O106": 5.11, "Si100–O95": 3.29, "H96–O97": 2.84, "O97–H98": 0.99, "Si100–O106": 1.62, "O95–H96": 0.98}, "stiff_vibrations_per_cm": [3201, 3391, 3464, 3843, 3861], "bonded_neighbours_Å": {"O95": "H96 0.98, Si72 1.63", "H96": "O95 0.98", "O97": "H98 0.99, Si74 1.61", "H98": "O97 0.99", "Si100": "O99 1.62, O106 1.62, O101 1.62, O104 1.65", "O106": "H107 0.96, Si100 1.62"}, "bader_charges_e": {"O95": -1.48, "H96": 0.68, "O97": -1.52, "H98": 0.72, "Si100": 3.23, "O106": -1.46}, "gap_eV": {"r²SCAN+rVV10": 6.39, "HSE06-D3(BJ)": 7.5}, "band_edges_from_the_vacuum_eV": {"r²SCAN+rVV10": {"highest_filled": -7.86, "lowest_empty": -1.47}, "HSE06-D3(BJ)": {"highest_filled": -8.82, "lowest_empty": -1.32}}, "dipole_e_Å": -0.15}, {"state": "the path's start", "is": "a minimum", "energy_eV": 0.1, "lengths_Å": {"H98–O106": 2.03, "Si100–O95": 3.61, "H96–O97": 1.83, "O97–H98": 0.97, "Si100–O106": 1.62, "O95–H96": 0.97}}, {"state": "saddle 1", "is": "a saddle", "energy_eV": 1.05, "lengths_Å": {"H98–O106": 1.6, "Si100–O95": 2.13, "H96–O97": 1.61, "O97–H98": 1.0, "Si100–O106": 1.69, "O95–H96": 1.0}, "angles_deg": {"O97–H98–O106": 150, "Si100–O106–H98": 119, "O106–Si100–O95": 82, "H96–O95–Si100": 108, "H98–O97–H96": 84, "O95–H96–O97": 159}, "stiff_vibrations_per_cm": [1351, 2941, 3124, 3786, 3807, 3831], "bonded_neighbours_Å": {"O95": "H96 1.00, Si72 1.66, Si100 2.13", "H96": "O95 1.00", "O97": "H98 1.00, Si74 1.61", "H98": "O97 1.00", "Si100": "O101 1.64, O104 1.66, O99 1.68, O106 1.69, O95 2.13", "O106": "H107 0.96, Si100 1.69"}, "bader_charges_e": {"O95": -1.54, "H96": 0.7, "O97": -1.5, "H98": 0.7, "Si100": 3.22, "O106": -1.41}, "gap_eV": {"r²SCAN+rVV10": 6.32, "HSE06-D3(BJ)": 7.44}, "dipole_e_Å": -0.51}, {"state": "intermediate 1", "is": "a minimum", "energy_eV": 1.03, "lengths_Å": {"H98–O106": 1.52, "Si100–O95": 1.91, "H96–O97": 1.52, "O97–H98": 1.02, "Si100–O106": 1.72, "O95–H96": 1.03}}, {"state": "saddle 2", "is": "a saddle", "energy_eV": 1.04, "lengths_Å": {"H98–O106": 1.34, "Si100–O95": 1.85, "H96–O97": 1.33, "O97–H98": 1.09, "Si100–O106": 1.76, "O95–H96": 1.11}, "angles_deg": {"O97–H98–O106": 154, "Si100–O106–H98": 111, "O106–Si100–O95": 89, "H96–O95–Si100": 107, "H98–O97–H96": 86, "O95–H96–O97": 161}, "imaginary_wavenumber_per_cm": 425, "stiff_vibrations_per_cm": [1339, 1356, 1705, 2029, 3777, 3809, 3833], "bonded_neighbours_Å": {"O95": "H96 1.11, Si72 1.67, Si100 1.85", "H96": "O95 1.11", "O97": "H98 1.09, Si74 1.62", "H98": "O97 1.09", "Si100": "O101 1.65, O104 1.67, O99 1.72, O106 1.76, O95 1.85", "O106": "H107 0.96, Si100 1.76"}, "bader_charges_e": {"O95": -1.56, "H96": 0.68, "O97": -1.48, "H98": 0.69, "Si100": 3.23, "O106": -1.4}, "gap_eV": {"r²SCAN+rVV10": 6.18, "HSE06-D3(BJ)": 7.29}, "dipole_e_Å": -0.52}, {"state": "intermediate 2", "is": "a minimum", "energy_eV": 0.47, "lengths_Å": {"H98–O106": 0.99, "Si100–O95": 1.69, "H96–O97": 0.99, "O97–H98": 1.65, "Si100–O106": 1.96, "O95–H96": 1.74}}, {"state": "saddle 3", "is": "a saddle", "energy_eV": 0.65, "lengths_Å": {"H98–O106": 0.97, "Si100–O95": 1.67, "H96–O97": 0.98, "O97–H98": 2.03, "Si100–O106": 2.66, "O95–H96": 1.76}, "angles_deg": {"O97–H98–O106": 131, "Si100–O106–H98": 111, "O106–Si100–O95": 81, "H96–O95–Si100": 104, "H98–O97–H96": 77, "O95–H96–O97": 167}, "stiff_vibrations_per_cm": [1607, 3485, 3700, 3713, 3843, 3845], "bonded_neighbours_Å": {"O95": "Si72 1.64, Si100 1.67", "H96": "O97 0.98", "O97": "H96 0.98, Si74 1.60", "H98": "O106 0.97", "Si100": "O104 1.61, O101 1.62, O99 1.66, O95 1.67", "O106": "H107 0.96, H98 0.97"}, "bader_charges_e": {"O95": -1.62, "H96": 0.7, "O97": -1.5, "H98": 0.65, "Si100": 3.23, "O106": -1.27}, "gap_eV": {"r²SCAN+rVV10": 5.76, "HSE06-D3(BJ)": 6.94}, "dipole_e_Å": -0.53}, {"state": "the path's end", "is": "a minimum", "energy_eV": 0.27, "lengths_Å": {"H98–O106": 0.97, "Si100–O95": 1.68, "H96–O97": 0.98, "O97–H98": 2.04, "Si100–O106": 3.38, "O95–H96": 1.74}, "stiff_vibrations_per_cm": [1645, 3450, 3471, 3657, 3671, 3833], "bonded_neighbours_Å": {"O95": "Si72 1.63, Si100 1.68", "H96": "O97 0.98", "O97": "H96 0.98, Si74 1.61", "H98": "O106 0.97", "Si100": "O104 1.60, O101 1.60, O99 1.63, O95 1.68", "O106": "H107 0.96, H98 0.97"}, "bader_charges_e": {"O95": -1.63, "H96": 0.69, "O97": -1.49, "H98": 0.66, "Si100": 3.23, "O106": -1.27}, "gap_eV": {"r²SCAN+rVV10": 5.83, "HSE06-D3(BJ)": 6.99}, "dipole_e_Å": -0.75}, {"state": "the surface after the step", "is": "a minimum", "lengths_Å": {"Si100–O95": 1.67, "H96–O97": 0.97, "O95–H96": 1.8}, "stiff_vibrations_per_cm": [3602, 3614, 3858], "bonded_neighbours_Å": {"O95": "Si72 1.64, Si100 1.67", "H96": "O97 0.97", "O97": "H96 0.97, Si74 1.60", "Si100": "O104 1.60, O101 1.62, O99 1.63, O95 1.67"}, "bader_charges_e": {"O95": -1.63, "H96": 0.7, "O97": -1.5, "Si100": 3.24}, "gap_eV": {"r²SCAN+rVV10": 6.21, "HSE06-D3(BJ)": 7.36}, "band_edges_from_the_vacuum_eV": {"r²SCAN+rVV10": {"highest_filled": -8.15, "lowest_empty": -1.94}, "HSE06-D3(BJ)": {"highest_filled": -9.12, "lowest_empty": -1.76}}, "dipole_e_Å": -0.53}, {"state": "the leaving gas", "is": "a molecule of H₂O", "lengths_Å": {"H98–O106": 0.96}, "stiff_vibrations_per_cm": [1630, 3780, 3884], "bonded_neighbours_Å": {"H98": "O106 0.96", "O106": "H107 0.96, H98 0.96"}, "bader_charges_e": {"H98": 0.62, "O106": -1.23}, "homo_lumo_gap_eV": {"r²SCAN+rVV10": 7.2, "HSE06-D3(BJ)": 7.96}}]}, "structures": {"about": "Positions in Å of the reacting groups and the atoms that hold them, with the vacuum along +z. The slab is periodic in its plane, so two bonded atoms may be printed a cell apart. The minima and saddles are r²SCAN+rVV10's.", "the path's start": "Si72 8.19 6.49 14.74; Si74 7.45 1.80 14.86; O95 8.12 5.18 15.68; H96 7.46 4.47 15.61; O97 7.36 2.73 16.18; H98 8.14 2.75 16.76; O99 11.47 5.25 15.81; Si100 11.30 4.32 17.13; O101 11.93 5.06 18.43; O104 12.15 2.93 16.98; O106 9.75 3.88 17.25; H107 9.16 4.48 16.74", "saddle 1": "Si72 8.30 6.46 14.71; Si74 7.39 1.87 14.82; O95 8.65 5.10 15.60; H96 7.95 4.38 15.67; O97 7.30 2.95 16.02; H98 7.91 2.97 16.80; O99 11.15 5.46 15.80; Si100 10.24 4.60 16.93; O101 10.44 5.61 18.21; O104 11.10 3.21 16.65; O106 9.01 3.72 17.69; H107 8.62 4.23 18.42", "saddle 2": "Si72 8.31 6.44 14.71; Si74 7.39 1.90 14.80; O95 8.64 5.05 15.58; H96 7.91 4.21 15.60; O97 7.34 3.05 15.94; H98 7.90 3.12 16.86; O99 11.12 5.51 15.87; Si100 9.96 4.65 16.81; O101 10.04 5.68 18.10; O104 10.73 3.22 16.45; O106 8.78 3.70 17.70; H107 8.40 4.20 18.43", "saddle 3": "Si72 8.28 6.48 14.74; Si74 7.33 1.89 14.83; O95 8.53 5.16 15.68; H96 7.51 3.76 15.97; O97 7.13 2.87 16.09; H98 7.34 3.52 17.99; O99 11.13 5.36 15.75; Si100 9.83 4.92 16.69; O101 9.80 5.99 17.92; O104 10.03 3.36 17.04; O106 7.87 4.24 18.36; H107 7.26 4.96 18.56", "the path's end": "Si72 8.31 6.39 14.71; Si74 7.36 1.86 14.86; O95 8.63 5.02 15.53; H96 7.53 3.73 15.93; O97 7.16 2.85 16.11; H98 7.24 3.44 18.07; O99 11.19 5.44 15.89; Si100 9.88 4.78 16.61; O101 9.55 5.57 17.97; O104 10.05 3.21 16.87; O106 7.30 4.17 18.70; H107 6.45 4.62 18.62"}, "run_times": ["search for the lowest product with the learned potential PET-MAD and D3(BJ), 5 runs (106 to 109 atoms): 342 to 789 s each on 16 vCPUs (AMD EPYC, Intel Xeon).", "first guesses at the step's saddles with the learned potential PET-MAD and D3(BJ), 5 runs (106 to 109 atoms): 298 to 777 s each on 16 vCPUs (AMD EPYC, Intel Xeon).", "relaxations with a learned potential, and not DFT, 5 runs (104 to 107 atoms): 10 to 55 s each on one shared H100.", "checks of the proposed structures with the learned potential PET-MAD and D3(BJ), 6 runs (106 to 109 atoms): 32 to 166 s each on 8 vCPUs (AMD EPYC, Intel Xeon).", "search for the step's paths with the learned potential PET-MAD and D3(BJ) (107 atoms): 5,003 s on 16 vCPUs (Intel Xeon).", "searches for saddles and their ends with a learned potential, and not DFT, 3 runs (107 atoms): 17 to 293 s each on one shared H100.", "single points of a molecule or a capped cluster in HSE06-D3(BJ), ωB97M-V, r²SCAN+rVV10, in a triple-zeta basis, in PySCF, 7 runs (3 to 21 atoms): 7 to 167 s each on 8 vCPUs (AMD EPYC, Intel Xeon).", "CCSD(T) of a molecule or a capped cluster in a triple-zeta basis, with MP2 in a quadruple-zeta one, in PySCF, 6 runs (18 to 21 atoms): 430 to 948 s each on 16 vCPUs (AMD EPYC, Intel Xeon).", "CCSD(T) of a molecule or a capped cluster in a triple-zeta basis, with MP2 in a quadruple-zeta one, in PySCF (3 atoms): 7 s on 8 vCPUs (Intel Xeon)."]}